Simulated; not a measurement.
{"material": "amorphous SiO₂/largely crystalline HfO₂ with an oxide layer of 50% La and 50% Ta", "family": "dipole layers between amorphous silica and largely crystalline hafnia", "design": {"dopant": "La", "codopant": "Ta", "share": 50}, "added_cations_1e14_per_cm2": {"La": 3.63, "Ta": 3.63}, "method": "Learned potentials made this structure. NEP89 quenched the two films, and PET-MAD relaxed them, and then, with every mass set to 25 u, melted the middle of the stack at 5000 K, held it at 3200 K for 4.5 ps, cooled it to 1400 K in 9 ps and then to 100 K, and relaxed it. r²SCAN at 500 eV (PAW, Γ point, dipole correction) then relaxed it for up to 12 steps, towards 0.12 eV/Å. Atoms tagged 0 stayed where the potentials put them, and those tagged 2 moved as one body. The undoped stacks' and crystalline oxides' values were calculated beforehand in the DFT code, with the same PAW files. A threshold shift is the vacuum step of a blank, which is the same stack with a layer of HfO₂, less this stack's.", "check_against_measurements": "This method missed its check: for six elements, differences between mean shifts were 0.32 V off, where 0.25 was allowed and predicting no change gives 0.44. That supports a large change's direction, and not its size. The other quantities are unchecked.", "limits": "There is no silicon channel, gate metal or fixed charge, and the layer was put at the interface by hand. The potentials have no explicit long-range electrostatics. PET-MAD's energies favour large dipoles more than r²SCAN's do, so it probably exaggerates differences between layers. The slab's free faces can set its gap. The melt's height is fixed by an assumed volume for each oxide, which the added thickness mostly repeats.", "note": "This is one small glass. Its step scatters from glass to glass by 0.6 to 1.2 V, depending on the layer, so only the mean of many is a prediction. A state's shares are as the DFT code divides it among the atoms, and another division would give other shares.", "zero_of_the_shifts": "The blank only adds HfO₂ to HfO₂, which should shift nothing, yet its vacuum step lies 0.26 ± 0.05 V from that of the stack with no layer, for an unknown cause. So the zero of these shifts is unsure by about that much, and those from the blank were mostly more negative than the measured ones.", "threshold_shift_of_all_cells_V": {"mean": -0.384, "standard_error": 0.066, "cells": 128, "mean_from_the_stack_with_no_layer": -0.119}, "r2SCAN": {"vacuum_step_hafnia_less_silica_eV": -0.502, "slab_gap_eV": 3.461, "highest_filled_state_shares": {"O": 0.95, "Si": 0.0, "Hf": 0.03, "La": 0.02, "Ta": 0.0}, "lowest_empty_state_shares": {"O": 0.41, "Si": 0.0, "Hf": 0.14, "La": 0.0, "Ta": 0.44}, "threshold_shift_V": -1.175, "largest_force_left_eV_per_angstrom": 0.077, "dopants": {"La": {"effective_coordination_number": 4.16, "oxygen_bond_angstrom": 2.346, "share_of_its_oxygens_on_Si": 0.29, "share_of_its_oxygens_on_Hf": 0.53}, "Ta": {"effective_coordination_number": 4.57, "oxygen_bond_angstrom": 1.92, "share_of_its_oxygens_on_Si": 0.21, "share_of_its_oxygens_on_Hf": 0.63}}, "Si_O_Si_bridges": 44, "oxygens_on_one_Si": 8, "O_O_bonds": 0}, "structure_from_the_learned_potentials": {"cell_angstrom": [10.5, 10.5, 30.0], "elements": "O O O O Si O O Si Si Si O O Si O O O O Si Si O O O O O Si Si O Si O O O O O Si Si Si O Si Si Si Si O O O O O O Si O O O O O O O O O O Si Si Si O O Si O O Si O O O Si O O O Hf O O Hf O O O Hf O O Hf O Hf Hf O O O O Hf Hf Hf O O O Hf Hf O O O O O O O Hf Hf Hf Hf O O Hf Hf O O O O Hf O O Hf Hf O Hf O Hf O O O Hf O O O O O O Hf O O O O O O O O O O La O O O O O Ta La Ta La La O O O O Ta O Ta O", "tags": "010010111110011101101110100110101000000001110010011010100001000001101110212112121222212221121112211222222211111112221111121121121212121222221211111111111111111111111111", "positions_angstrom": [[6.782, 2.084, 7.705], [8.711, 9.731, 13.082], [2.41, 1.189, 8.502], [6.141, 0.869, 5.465], [10.095, 6.778, 12.069], [6.708, 7.78, 6.734], [5.965, 4.714, 11.74], [0.115, 2.051, 11.143], [10.164, 4.914, 9.951], [7.126, 9.563, 13.508], [3.722, 4.266, 12.987], [4.824, 8.987, 5.586], [7.979, 6.825, 7.152], [5.017, 2.121, 12.242], [4.656, 6.196, 9.995], [0.03, 3.386, 10.221], [10.348, 5.186, 8.387], [2.505, 0.435, 9.957], [8.246, 6.993, 10.027], [9.706, 1.882, 8.108], [1.597, 1.328, 10.964], [4.404, 5.926, 15.093], [0.499, 5.838, 11.044], [5.014, 4.557, 7.902], [5.337, 0.742, 11.376], [10.426, 5.354, 6.772], [1.465, 5.712, 6.32], [3.747, 5.814, 13.629], [2.09, 9.411, 9.577], [2.702, 5.34, 8.598], [8.602, 5.398, 10.152], [10.083, 3.88, 6.215], [5.861, 5.285, 17.248], [9.359, 0.531, 8.942], [7.016, 2.098, 6.092], [4.957, 0.007, 6.193], [5.346, 5.989, 5.644], [6.513, 0.741, 8.562], [1.21, 9.049, 8.226], [5.143, 7.518, 6.253], [9.977, 2.309, 6.561], [6.798, 7.174, 10.781], [9.254, 7.744, 11.038], [4.347, 3.067, 19.538], [9.336, 6.486, 6.276], [7.905, 10.429, 8.581], [3.863, 0.231, 10.891], [2.366, 6.455, 7.471], [0.948, 1.643, 6.226], [6.511, 2.599, 16.15], [6.146, 1.16, 10.065], [7.331, 5.355, 7.341], [10.344, 8.84, 15.108], [8.602, 1.874, 5.752], [4.037, 3.681, 10.314], [1.222, 7.476, 8.016], [6.362, 3.542, 5.692], [3.753, 7.246, 7.116], [2.174, 0.802, 6.906], [5.574, 6.271, 11.321], [5.979, 4.816, 6.622], [10.334, 9.829, 8.501], [5.356, 10.391, 7.791], [4.13, 4.898, 9.219], [1.809, 9.721, 6.878], [0.402, 7.983, 12.901], [4.706, 3.67, 11.815], [3.577, 0.885, 6.086], [9.551, 0.973, 10.495], [4.593, 6.731, 12.552], [10.21, 9.41, 13.57], [8.545, 7.534, 8.472], [7.711, 5.564, 22.708], [9.956, 9.433, 20.143], [2.459, 6.683, 23.005], [9.4, 6.81, 20.925], [10.446, 0.25, 17.896], [9.461, 1.432, 23.006], [8.687, 5.494, 18.151], [7.709, 8.09, 22.516], [6.481, 4.251, 19.977], [4.209, 4.1, 24.105], [4.201, 2.843, 22.522], [5.959, 8.056, 24.468], [2.459, 1.434, 23.006], [4.409, 0.274, 15.823], [5.961, 6.682, 23.0], [4.208, 9.349, 24.103], [2.462, 5.249, 24.535], [7.878, 2.698, 18.472], [2.142, 6.135, 13.84], [0.706, 8.09, 22.519], [0.783, 0.368, 19.761], [0.63, 7.701, 20.27], [3.844, 5.768, 17.087], [5.962, 5.248, 24.528], [0.707, 2.84, 22.524], [7.916, 0.277, 17.261], [4.299, 1.012, 19.961], [5.96, 1.432, 23.005], [9.46, 2.805, 24.476], [2.457, 8.056, 24.474], [5.959, 10.496, 24.531], [2.46, 10.498, 24.532], [4.209, 0.317, 22.713], [7.709, 2.84, 22.521], [6.083, 1.525, 20.886], [9.319, 1.858, 17.41], [7.823, 6.067, 19.905], [0.517, 3.762, 20.508], [4.242, 7.694, 20.058], [1.918, 9.195, 19.461], [8.115, 8.069, 16.568], [0.709, 9.345, 24.103], [7.71, 9.344, 24.101], [9.46, 10.495, 24.533], [9.394, 5.822, 13.147], [2.528, 7.062, 20.913], [5.684, 6.474, 20.842], [7.819, 2.675, 20.486], [2.104, 7.104, 16.644], [7.71, 0.315, 22.714], [8.794, 8.988, 18.15], [0.067, 5.807, 17.649], [9.459, 8.053, 24.471], [5.902, 3.439, 18.014], [2.738, 1.141, 18.3], [7.711, 4.098, 24.101], [4.287, 7.607, 17.971], [9.459, 5.247, 24.53], [3.994, 3.512, 17.061], [0.71, 4.097, 24.108], [0.76, 5.546, 19.54], [5.958, 2.808, 24.473], [4.586, 9.595, 19.756], [0.71, 0.314, 22.713], [0.712, 5.562, 22.714], [2.458, 2.807, 24.478], [9.462, 6.681, 23.001], [4.201, 8.092, 22.518], [9.085, 4.272, 20.62], [4.209, 5.566, 22.713], [9.67, 1.7, 20.729], [7.559, 7.914, 19.222], [6.831, 8.046, 13.885], [1.929, 2.063, 15.604], [9.713, 3.068, 15.978], [6.885, 0.104, 14.723], [10.372, 6.153, 15.607], [2.817, 0.559, 13.932], [5.462, 1.241, 18.149], [10.447, 2.545, 12.646], [0.614, 2.732, 18.661], [0.778, 0.056, 13.342], [2.407, 1.243, 20.861], [2.286, 2.73, 17.277], [3.024, 9.397, 17.291], [1.245, 7.491, 14.998], [0.262, 4.068, 14.225], [7.474, 6.482, 15.419], [2.496, 8.957, 14.872], [6.096, 10.169, 12.305], [1.781, 4.612, 17.075], [10.433, 7.707, 18.244], [4.231, 4.542, 20.69], [2.478, 4.217, 21.064], [6.182, 0.815, 16.364], [3.843, 5.556, 19.202]]}, "structure_after_r2SCAN": {"cell_angstrom": [10.5, 10.5, 30.0], "elements": "O O O O Si O O Si Si Si O O Si O O O O Si Si O O O O O Si Si O Si O O O O O Si Si Si O Si Si Si Si O O O O O O Si O O O O O O O O O O Si Si Si O O Si O O Si O O O Si O O O Hf O O Hf O O O Hf O O Hf O Hf Hf O O O O Hf Hf Hf O O O Hf Hf O O O O O O O Hf Hf Hf Hf O O Hf Hf O O O O Hf O O Hf Hf O Hf O Hf O O O Hf O O O O O O Hf O O O O O O O O O O La O O O O O Ta La Ta La La O O O O Ta O Ta O", "tags": "010010111110011101101110100110101000000001110010011010100001000001101110212112121222212221121112211222222211111112221111121121121212121222221211111111111111111111111111", "positions_angstrom": [[6.782, 2.084, 7.705], [8.738, 9.781, 12.931], [2.41, 1.189, 8.502], [6.141, 0.869, 5.465], [10.112, 6.844, 12.011], [6.708, 7.78, 6.734], [5.979, 4.773, 11.699], [0.135, 2.07, 11.135], [10.151, 4.92, 9.95], [7.174, 9.653, 13.438], [3.723, 4.369, 12.935], [4.824, 8.987, 5.586], [7.979, 6.825, 7.152], [5.024, 2.182, 12.226], [4.696, 6.217, 9.922], [-0.005, 3.391, 10.194], [10.348, 5.186, 8.387], [2.51, 0.449, 9.954], [8.256, 7.012, 10.013], [9.706, 1.882, 8.108], [1.641, 1.421, 10.908], [4.444, 6.067, 14.957], [0.505, 5.849, 11.022], [5.014, 4.557, 7.902], [5.346, 0.798, 11.359], [10.426, 5.354, 6.772], [1.465, 5.712, 6.32], [3.77, 5.94, 13.522], [2.094, 9.423, 9.576], [2.702, 5.34, 8.598], [8.593, 5.416, 10.15], [10.083, 3.88, 6.215], [6.005, 5.567, 17.06], [9.359, 0.531, 8.942], [7.016, 2.098, 6.092], [4.957, 0.007, 6.193], [5.346, 5.989, 5.644], [6.513, 0.741, 8.562], [1.21, 9.049, 8.226], [5.143, 7.518, 6.253], [9.977, 2.309, 6.561], [6.815, 7.237, 10.738], [9.292, 7.79, 10.96], [4.541, 3.358, 19.352], [9.336, 6.486, 6.276], [7.905, 10.429, 8.581], [3.87, 0.28, 10.882], [2.366, 6.455, 7.471], [0.948, 1.643, 6.226], [6.608, 2.886, 15.91], [6.137, 1.219, 10.04], [7.331, 5.355, 7.341], [10.48, 9.094, 14.96], [8.602, 1.874, 5.752], [4.037, 3.698, 10.313], [1.222, 7.476, 8.016], [6.362, 3.542, 5.692], [3.753, 7.246, 7.116], [2.174, 0.802, 6.906], [5.594, 6.329, 11.256], [5.979, 4.816, 6.622], [10.334, 9.829, 8.501], [5.356, 10.391, 7.791], [4.13, 4.898, 9.219], [1.809, 9.721, 6.878], [0.417, 8.052, 12.817], [4.722, 3.733, 11.804], [3.577, 0.885, 6.086], [9.58, 0.975, 10.492], [4.597, 6.839, 12.432], [10.25, 9.53, 13.395], [8.545, 7.534, 8.472], [7.939, 5.903, 22.483], [10.179, 9.771, 19.971], [2.687, 7.022, 22.78], [9.626, 7.133, 20.706], [10.621, 0.53, 17.694], [9.689, 1.771, 22.781], [8.848, 5.828, 17.946], [7.937, 8.429, 22.291], [6.668, 4.561, 19.774], [4.437, 4.438, 23.88], [4.429, 3.182, 22.296], [6.188, 8.395, 24.242], [2.687, 1.773, 22.781], [4.526, 0.598, 15.601], [6.189, 7.021, 22.774], [4.436, 9.688, 23.878], [2.69, 5.588, 24.309], [8.027, 3.001, 18.256], [2.186, 6.322, 13.688], [0.934, 8.429, 22.293], [0.995, 0.701, 19.545], [0.838, 8.045, 20.063], [3.936, 6.027, 16.931], [6.19, 5.587, 24.303], [0.935, 3.179, 22.298], [8.061, 0.589, 17.079], [4.52, 1.307, 19.766], [6.188, 1.771, 22.779], [9.688, 3.144, 24.251], [2.685, 8.395, 24.249], [6.187, 10.835, 24.306], [2.688, 10.837, 24.307], [4.437, 0.656, 22.487], [7.937, 3.179, 22.295], [6.304, 1.839, 20.665], [9.462, 2.116, 17.234], [8.016, 6.4, 19.732], [0.723, 4.086, 20.299], [4.46, 8.001, 19.846], [2.119, 9.521, 19.249], [8.302, 8.386, 16.406], [0.937, 9.684, 23.878], [7.938, 9.683, 23.876], [9.688, 10.834, 24.308], [9.37, 5.917, 13.077], [2.747, 7.391, 20.692], [5.922, 6.803, 20.633], [8.026, 3.016, 20.268], [2.205, 7.354, 16.503], [7.938, 0.654, 22.489], [8.968, 9.308, 17.961], [0.24, 6.141, 17.476], [9.687, 8.392, 24.246], [6.06, 3.733, 17.813], [2.896, 1.426, 18.088], [7.939, 4.437, 23.876], [4.441, 7.882, 17.759], [9.687, 5.586, 24.305], [4.129, 3.799, 16.91], [0.938, 4.436, 23.882], [0.978, 5.85, 19.328], [6.187, 3.146, 24.247], [4.787, 9.894, 19.506], [0.938, 0.652, 22.488], [0.94, 5.901, 22.489], [2.686, 3.146, 24.253], [9.69, 7.02, 22.776], [4.429, 8.431, 22.293], [9.297, 4.603, 20.409], [4.437, 5.905, 22.488], [9.88, 2.033, 20.496], [7.746, 8.232, 19.052], [6.849, 8.157, 13.844], [2.032, 2.359, 15.386], [9.806, 3.323, 15.804], [7.027, 0.276, 14.589], [10.467, 6.414, 15.442], [2.822, 0.772, 13.742], [5.617, 1.526, 17.943], [10.513, 2.611, 12.623], [0.812, 3.021, 18.466], [0.825, 0.126, 13.026], [2.626, 1.57, 20.646], [2.426, 3.006, 17.072], [3.198, 9.678, 17.099], [1.356, 7.729, 14.846], [0.368, 4.265, 14.085], [7.66, 6.657, 15.402], [2.625, 9.176, 14.684], [6.111, 10.224, 12.253], [1.908, 4.884, 16.862], [10.612, 8.036, 18.056], [4.438, 4.832, 20.507], [2.68, 4.544, 20.884], [6.303, 1.106, 16.159], [4.046, 5.845, 19.021]]}, "run_times": ["melt and quench of 2 cells with the learned potential PET-MAD, 64 runs (168 atoms): 2,310 to 6,753 s each on 4 vCPUs (AMD EPYC, Intel Xeon).", "r²SCAN relaxation, 128 runs (168 atoms): 128 to 709 s each on 16 vCPUs (AMD EPYC, Intel Xeon).", "HSE06 single point, 4 runs (168 atoms): 451 to 754 s each on 16 vCPUs (AMD EPYC)."]}